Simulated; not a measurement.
{"formula": "CsNa2LiCl4", "space_group": "Cmcm", "property": "relaxed structure and formation energy", "method": {"name": "r²SCAN+rVV10", "program": "dft"}, "notes": ["A learned potential took the relaxation's first steps, and DFT finished it. No distortion of lower symmetry was looked for, except any that an order of spins or orbitals brings, so the crystal may be unstable against one.", "The hull is built from a list of measured and predicted phases of these elements, in the same method. Most of those were relaxed by a learned potential and then loosely by DFT, which in a few left the potential's cell as it was.", "A label such as Cl1 counts that element's sites, in the structure's order.", "The formation energy is relative to bcc Cs, bcc Na, bcc Li and Cl₂ molecules.", "Our list of phases has no other structure of this formula, so none was compared.", "The gap of a halide in r²SCAN+rVV10 is typically 25 to 35% too narrow, by our tests."], "values": {"formation_energy_eV_per_atom": -2.171, "energy_above_hull_meV_per_atom": 20, "cohesive_energy_eV_per_atom": 3.41, "band_gap_eV": 5.82, "gap_is_direct": true, "least_direct_gap_eV": 5.82, "density_g_per_cm3": 2.7, "volume_Å3_per_atom": 25.23, "magnetic_order": "none", "dimensions_of_bonding": 3, "is_polar": false, "nearest_neighbours_Å": {"Li–Cl": 2.29, "Na–Cl": 2.75, "Cs–Cl": 3.4}, "neighbours": {"Cs": "8 Cl (2 at 3.40, 4 at 3.43 and 2 at 3.78 Å) [1 more Cl at 4.42 Å]", "Na": "6 Cl at 2.75 to 2.88 Å [NaCl₆ octahedron, angles 81 to 102°]", "Li": "4 Cl (2 at 2.29 and 2 at 2.36 Å) [LiCl₄ tetrahedron, angles 106 to 121°]", "Cl1": "4 Na at 2.84 Å and 2 Cs at 3.78 Å", "Cl2": "2 Li at 2.36 Å (121° apart), 2 Na at 2.88 Å and 2 Cs at 3.40 Å", "Cl3": "1 Li at 2.29 Å, 3 Na (1 at 2.75 and 2 at 2.85 Å) and 2 Cs at 3.43 Å"}, "shortest_distances_of_other_pairs_Å": {"Na–Li": 3.51, "Cs–Li": 3.84, "Na–Na": 3.93}, "lowest_mixture_of_other_formulas": [{"formula": "NaCl", "space_group": "Fm-3m", "share_of_atoms": 0.5, "formation_energy_eV_per_atom": -2.147, "structure_is_from": "the Materials Project"}, {"formula": "Cs3Li2Cl5", "space_group": "Imm2", "share_of_atoms": 0.417, "formation_energy_eV_per_atom": -2.257, "structure_is_from": "the Materials Project"}, {"formula": "LiCl", "space_group": "Fm-3m", "share_of_atoms": 0.083, "formation_energy_eV_per_atom": -2.126, "structure_is_from": "the Materials Project"}], "energy_above_that_mixture_meV_per_atom": 20}, "structure": {"cell": {"a": 4.096, "b": 14.263, "c": 13.817}, "sites": [["Cs", "4c", 0, 0.1069, 0.25], ["Na", "8f", 0, 0.3701, 0.0471], ["Li", "4c", 0, 0.8346, 0.25], ["Cl", "4a", 0, 0, 0], ["Cl", "4c", 0, 0.4164, 0.25], ["Cl", "8f", 0, 0.254, 0.6115]], "relaxed_in": "r²SCAN+rVV10", "before_relaxation": {"source": "a calculated one from the Alexandria database", "space_group": "Cmcm", "cell": {"a": 4.195, "b": 14.504, "c": 14.193}, "sites": [["Cs", "4c", 0, 0.1076, 0.25], ["Na", "8f", 0, 0.3689, 0.0468], ["Li", "4c", 0, 0.8355, 0.25], ["Cl", "4a", 0, 0, 0], ["Cl", "4c", 0, 0.417, 0.25], ["Cl", "8f", 0, 0.2535, 0.613]]}}, "notes_on_the_results": {"notes": ["Through its 6 Cl, Na shares edges with 5 Na and 2 Li, and corners with 3 Na (Na–Cl–Na 153 to 180°) and 1 Li. Through its 4 Cl, Li shares edges with 4 Na, and corners with 2 Na and 2 Li (Li–Cl–Li 121°). That count leaves out Cs.", "No moments survive from a start with parallel spins.", "The band gap is direct, at Γ."], "on_the_method": {"known_error": "On compounds with a large volume per atom in our tests, it missed measured formation enthalpies by 0.06 eV per atom and volumes by 1.7% on average. Its competing phases and elements may have used any of our builds. Put on one zero, their energies agreed within 0.13 meV per atom in nine of ten, but about one magnetic run in fifty ended in another state."}}, "run_times": {"relaxation_and_ground_state": ["The learned potential PET-MAD, first guess at the structure, which DFT may not use (16 atoms): 13 s on 4 vCPUs (AMD EPYC).", "r²SCAN+rVV10 single point (16 atoms, 24 k-points, spin-polarised): 10 s on 4 vCPUs (AMD EPYC).", "r²SCAN+rVV10 single point (16 atoms, 96 k-points): 4 s on 16 vCPUs (AMD EPYC).", "r²SCAN+rVV10 relaxation (16 atoms, 24 k-points, 5 steps): 12 s on 16 vCPUs (Intel Xeon).", "r²SCAN+rVV10 single point with band energies (16 atoms, 24 k-points, bands at 60 k-points): 11 s on 16 vCPUs (Intel Xeon).", "r²SCAN+rVV10 single point with band energies (16 atoms, 24 k-points, bands at 5 k-points): 9 s on 4 vCPUs (AMD EPYC).", "Together these used 9.3 vCPU-minutes."]}}